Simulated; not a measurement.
{"formula": "NbSe3", "space_group": "P2_1/m", "property": "relaxed structure and ground state", "method": {"name": "OFR2", "program": "VASP 6.6.1", "in_general": "The crystal is relaxed with density functional theory in VASP, a plane-wave PAW code, using OFR2, a meta-GGA functional that takes the density's Laplacian in place of the orbitals' kinetic energy, with spin. DFT starts from a learned potential's guess (PET-MAD or PET-OMat) where that lies near the starting structure, and from the starting structure too where the guess goes far. A few collinear magnetic orders are tried wherever a moment survives, and the relaxation keeps the starting symmetry unless such an order lowers it. All this is at 0 K, for perfectly ordered crystals, without zero-point energy, spin–orbit coupling, a Hubbard U or long-range dispersion forces. VASP gives the energies, forces and stresses, and our own optimiser moves the atoms and the cell, with the stress corrected for the finite cutoff. In our tests 14 of 17 magnets with up to four atoms gave a result, for 4 to 38 core-hours each, and most larger ones hadn't after three hours on 16 CPUs. Its stress missed its energy's slope by enough to move the volumes of elemental H, Mn and Fe by 4 to 5%, and its forces on Zr were noisy by up to 0.08 eV/Å. Two elements that it doesn't take here converged in it to energies that seem too low by over 0.1 eV per atom, and a compound could do the same.", "caveats": ["In our tests this functional took one or more elements, which it isn't run on, to energies that seem too low by over 0.1 eV per atom. A compound could do the same."]}, "values": {"volume_Å3_per_atom": 21.68, "density_g_per_cm3": 6.32, "formation_energy_eV_per_atom": -0.767, "band_gap_eV": 0.0, "magnetic_order": "none"}, "structure": {"cell": {"a": 10.137, "b": 3.482, "c": 15.575, "beta": 108.82}, "sites": [["Nb", "2e", 0.0364, 0.25, 0.3831], ["Nb", "2e", 0.3344, 0.25, 0.0379], ["Nb", "2e", 0.3853, 0.25, 0.7085], ["Se", "2e", 0.1227, 0.25, 0.5682], ["Se", "2e", 0.409, 0.25, 0.2227], ["Se", "2e", 0.4612, 0.25, 0.9061], ["Se", "2e", 0.5834, 0.25, 0.4102], ["Se", "2e", 0.7543, 0.25, 0.5822], ["Se", "2e", 0.7809, 0.25, 0.2508], ["Se", "2e", 0.828, 0.25, 0.0772], ["Se", "2e", 0.8366, 0.25, 0.9255], ["Se", "2e", 0.9346, 0.25, 0.7364]], "relaxed_in": "OFR2", "starting_structure": "a measured one from the Crystallography Open Database", "before_relaxation": {"space_group": "P2_1/m", "cell": {"a": 10.009, "b": 3.48, "c": 15.497, "beta": 108.04}, "sites": [["Nb", "2e", 0.0347, 0.25, 0.3815], ["Nb", "2e", 0.3329, 0.25, 0.0387], ["Nb", "2e", 0.3897, 0.25, 0.7059], ["Se", "2e", 0.1244, 0.25, 0.5665], ["Se", "2e", 0.4029, 0.25, 0.2241], ["Se", "2e", 0.4613, 0.25, 0.9054], ["Se", "2e", 0.5775, 0.25, 0.4131], ["Se", "2e", 0.7533, 0.25, 0.5877], ["Se", "2e", 0.7785, 0.25, 0.2512], ["Se", "2e", 0.8312, 0.25, 0.0755], ["Se", "2e", 0.842, 0.25, 0.9246], ["Se", "2e", 0.9355, 0.25, 0.739]]}}, "measured": ["Measured at 145 K: a = 10.009 Å, b = 3.480 Å, c = 15.497 Å and β = 108.04° (Hodeau et al., Journal of Physics C Solid State Physics, 1978; COD 1009037). The relaxed volume is 1.4% larger. In the measured cell, the relaxed fractional coordinates put every atom within 0.09 Å of its measured place."], "notes_on_the_results": {"notes": ["Relaxed NbSe₃: space group P2_1/m, 24 atoms in the primitive cell, 21.68 Å³ per atom, 6.32 g/cm³", "Neighbours: Nb1 and Nb2 have 8 Se at 2.63 to 2.75 Å. Nb3 has 8 Se at 2.63 to 2.92 Å. Se1 and Se3 have 4 Nb at 2.63 to 2.92 Å. Se2 and Se6 have 3 Nb at 2.64 to 2.74 Å and 1 Se at 2.89 Å. Se4 and Se5 have 2 Nb at 2.63 to 2.66 Å and 2 Se at 2.51 to 2.89 Å. Se7 has 2 Se at 2.39 and 2.89 Å and 2 Nb at 2.66 Å. Se8 and Se9 have 1 Se at 2.39 to 2.51 Å and 2 Nb at 2.63 to 2.65 Å. The shortest Nb–Nb distance is 3.48 Å.", "The strongest bonds, judged by their lengths, form layers, and the shortest contact between those is Se–Se at 3.40 Å.", "DFT ends in this structure from the starting structure.", "Formation energy: −0.767 eV per atom, from bcc Nb (space group Im-3m) and trigonal Se (space group P3_121).", "Magnetism: no moments. No lower state came from starting with parallel spins.", "Band gap (OFR2): none, so it is a metal. The density of states at the Fermi level, averaged over about 0.1 eV, is 0.18 per eV per atom."]}, "run_times": {"this_calculation": ["The learned potential PET-MAD, first guess at the structure, which DFT may not use (24 atoms): 16 s on 4 vCPUs (AMD EPYC).", "VASP, OFR2 single point, with its SCF unconverged (24 atoms, 12 k-points, spin-polarised, light settings): 74 min on 16 vCPUs (AMD EPYC).", "VASP, check of an input that wasn't run, unfinished: 2 s on 16 vCPUs (AMD EPYC).", "VASP, check of an input that wasn't run, unfinished: 2 s on 32 vCPUs (AMD EPYC).", "VASP, OFR2 single point, 4 runs (24 atoms, light settings): from 12 min to 35 min (both of those: 12 k-points, spin-polarised) on 16 vCPUs, summing to 81 min.", "The learned potential PET-OMat, finite-difference Hessian to precondition DFT's relaxation, 4 runs (24 atoms): 10 to 15 s each on 4 vCPUs, summing to 50 s.", "VASP, OFR2 relaxation, with its SCF unconverged, 2 runs (24 atoms, 36 k-points, spin-polarised): 45 min each on 32 vCPUs (AMD EPYC).", "VASP, OFR2 relaxation, 2 runs (24 atoms, 4 steps): 13 min (18 k-points) and 40 min (36 k-points) on 16 vCPUs.", "VASP, OFR2 relaxation (24 atoms, 96 k-points, 3 steps): 33 min on 32 vCPUs (AMD EPYC).", "VASP, OFR2 single point with band energies (24 atoms, 84 k-points, bands at 95 k-points): 17 min on 32 vCPUs (Intel Xeon).", "Together these used 130 vCPU-hours."]}}